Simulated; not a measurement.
{"material": "amorphous B₀.₅Si₀.₅O₁.₀₇N₀.₄₆ on GaN", "family": "amorphous insulators on GaN and silicon carbide", "design": {"channel": "GaN", "host": "B", "guest": "Si", "share": 0.5, "nitrogen": 0.3}, "what": "one periodic stack of amorphous B₀.₅Si₀.₅O₁.₀₇N₀.₄₆ and GaN(0001), with two interfaces", "formula": "Ga120B27H18N147O63Si27", "method": "Quenched from the melt with the learned potential PET-MAD, and partly relaxed in r²SCAN with the channel's inner planes held. The barriers use this stack's line-up, HSE06 edges for the channel, and dielectric-dependent PBE0 edges for the vibrating glass. The channel is two mirrored halves, whose backs are capped with hydrogen and face each other across a gap.", "check_against_measurements": {"summary": "Barriers for holes were compared with 18 photoemission values from three groups, mostly of simple oxides on GaN. A change of insulator within one group's values was 0.63 eV off, against 1.03 eV for predicting no change, but among the metal oxides alone it was hardly better than predicting no change. Barriers for electrons failed the same check (1.6 eV off, no better than no change), and oxynitrides, the interface's own dipole and the other properties are unchecked.", "properties": {"barrier for holes": {"bar": "missed, with an error in a change of 0.63 eV, where 0.5 was allowed and predicting no change gives 1.03", "least_change_taken_as_resolved": "0.65 eV"}}, "failed": {"barrier for electrons": "an error in a change of 1.63 eV, against a bar of 0.50 and 1.60 for predicting no change"}}, "known_limit": "Against 12 measured cases on GaN and SiC, ten of this method's conduction edges were within about 0.8 eV, as often high as low. MgO's was about 3 eV too low, and that of an oxide of Al and Ti 1.5 eV too high. So a change in the barrier for electrons between insulators was no better than predicting none.", "caveats": ["By our own rule, a cell is partly crystallised if its cations' strongest Bragg peak is over half a perfect crystal's. Glassy ones have 0.15 to 0.4 of it, and some lie between.", "The hybrid's gaps of these glasses can miss those of real films by about 2 eV either way. Silica's is 9.9 eV against a measured 8.9 (Afanas'ev and Stesmans, 2000), and MgO's barriers on GaN are 2.3 eV for holes and 0.1 for electrons, against a measured 1.2 and 2.8 (Supardan and colleagues, 2019)."], "against_photoemission": "This very pair wasn't compared. In the check's SiO₂ on GaN, the barrier for holes is within 0.1 eV of the median of 2 series of measurements (whose values span 1.2 eV). Nitrogen moves the valence edge, and this design may miss by another amount.", "quench_ps": 13.8, "partly_crystallised": false, "strongest_bragg_peak_of_the_cations": 0.155, "barriers_ev": {"electrons": null, "holes": null}, "r2scan_gap_at_one_k_point_ev": 0.1, "largest_force_left_ev_angstrom": 0.035, "structure_from_learned_potential": {"lattice_angstrom": [[9.567, 5.524, 0.0], [-9.567, 5.524, 0.0], [0.0, 0.0, 47.239]], "sites_fractional": [["Ga", 0.9861, 0.4908, 0.5965], ["Ga", 0.1674, 0.8415, 0.5976], ["Ga", 0.999, 0.001, 0.5855], ["Ga", 0.1545, 0.3272, 0.5953], ["Ga", 0.3312, 0.6674, 0.5901], ["Ga", 0.3307, 0.1687, 0.5899], ["Ga", 0.4994, 0.4982, 0.5926], ["Ga", 0.671, 0.835, 0.5936], ["Ga", 0.4976, 0.0129, 0.5988], ["Ga", 0.6626, 0.3368, 0.5945], ["Ga", 0.8248, 0.665, 0.5891], ["Ga", 0.827, 0.1668, 0.5958], ["N", 0.16, 0.6658, 0.5845], ["N", 0.3296, 0.9969, 0.5801], ["N", 0.1625, 0.1694, 0.5788], ["N", 0.3256, 0.4967, 0.582], ["N", 0.5004, 0.8395, 0.5847], ["N", 0.4988, 0.3361, 0.5779], ["N", 0.6582, 0.6692, 0.5777], ["N", 0.8323, 0.0018, 0.5793], ["N", 0.6633, 0.1681, 0.5813], ["N", 0.8296, 0.5001, 0.5797], ["N", 0.001, 0.8337, 0.5802], ["N", 0.9925, 0.3307, 0.5805], ["Ga", 0.1636, 0.6662, 0.5398], ["Ga", 0.3335, 0.9988, 0.5393], ["Ga", 0.168, 0.169, 0.5375], ["Ga", 0.3324, 0.4981, 0.5391], ["Ga", 0.5014, 0.8364, 0.5397], ["Ga", 0.5014, 0.3343, 0.5379], ["Ga", 0.6649, 0.6669, 0.5376], ["Ga", 0.8317, 0.001, 0.5379], ["Ga", 0.6659, 0.1669, 0.54], ["Ga", 0.8322, 0.498, 0.5388], ["Ga", 0.0013, 0.8324, 0.538], ["Ga", 0.9983, 0.3324, 0.5395], ["N", 0.0, 0.5, 0.5254], ["N", 0.1667, 0.8333, 0.5254], ["N", 0.0, 0.0, 0.5254], ["N", 0.1667, 0.3333, 0.5254], ["N", 0.3333, 0.6667, 0.5254], ["N", 0.3333, 0.1667, 0.5254], ["N", 0.5, 0.5, 0.5254], ["N", 0.6667, 0.8333, 0.5254], ["N", 0.5, 0.0, 0.5254], ["N", 0.6667, 0.3333, 0.5254], ["N", 0.8333, 0.6667, 0.5254], ["N", 0.8333, 0.1667, 0.5254], ["Ga", 0.0, 0.5, 0.484], ["Ga", 0.1667, 0.8333, 0.484], ["Ga", 0.0, 0.0, 0.484], ["Ga", 0.1667, 0.3333, 0.484], ["Ga", 0.3333, 0.6667, 0.484], ["Ga", 0.3333, 0.1667, 0.484], ["Ga", 0.5, 0.5, 0.484], ["Ga", 0.6667, 0.8333, 0.484], ["Ga", 0.5, 0.0, 0.484], ["Ga", 0.6667, 0.3333, 0.484], ["Ga", 0.8333, 0.6667, 0.484], ["Ga", 0.8333, 0.1667, 0.484], ["N", 0.1667, 0.6667, 0.4704], ["N", 0.3333, 1.0, 0.4704], ["N", 0.1667, 0.1667, 0.4704], ["N", 0.3333, 0.5, 0.4704], ["N", 0.5, 0.8333, 0.4704], ["N", 0.5, 0.3333, 0.4704], ["N", 0.6667, 0.6667, 0.4704], ["N", 0.8333, 1.0, 0.4704], ["N", 0.6667, 0.1667, 0.4704], ["N", 0.8333, 0.5, 0.4704], ["N", 0.0, 0.8333, 0.4704], ["N", 1.0, 0.3333, 0.4704], ["Ga", 0.1667, 0.6667, 0.429], ["Ga", 0.3333, 1.0, 0.429], ["Ga", 0.1667, 0.1667, 0.429], ["Ga", 0.3333, 0.5, 0.429], ["Ga", 0.5, 0.8333, 0.429], ["Ga", 0.5, 0.3333, 0.429], ["Ga", 0.6667, 0.6667, 0.429], ["Ga", 0.8333, 1.0, 0.429], ["Ga", 0.6667, 0.1667, 0.429], ["Ga", 0.8333, 0.5, 0.429], ["Ga", 0.0, 0.8333, 0.429], ["Ga", 1.0, 0.3333, 0.429], ["N", 0.0, 0.5, 0.4155], ["N", 0.1667, 0.8333, 0.4155], ["N", 0.0, 0.0, 0.4155], ["N", 0.1667, 0.3333, 0.4155], ["N", 0.3333, 0.6667, 0.4155], ["N", 0.3333, 0.1667, 0.4155], ["N", 0.5, 0.5, 0.4155], ["N", 0.6667, 0.8333, 0.4155], ["N", 0.5, 0.0, 0.4155], ["N", 0.6667, 0.3333, 0.4155], ["N", 0.8333, 0.6667, 0.4155], ["N", 0.8333, 0.1667, 0.4155], ["Ga", 0.0, 0.5, 0.374], ["Ga", 0.1667, 0.8333, 0.374], ["Ga", 0.0, 0.0, 0.374], ["Ga", 0.1667, 0.3333, 0.374], ["Ga", 0.3333, 0.6667, 0.374], ["Ga", 0.3333, 0.1667, 0.374], ["Ga", 0.5, 0.5, 0.374], ["Ga", 0.6667, 0.8333, 0.374], ["Ga", 0.5, 0.0, 0.374], ["Ga", 0.6667, 0.3333, 0.374], ["Ga", 0.8333, 0.6667, 0.374], ["Ga", 0.8333, 0.1667, 0.374], ["N", 0.1667, 0.6667, 0.3605], ["N", 0.3333, 1.0, 0.3605], ["N", 0.1667, 0.1667, 0.3605], ["N", 0.3333, 0.5, 0.3605], ["N", 0.5, 0.8333, 0.3605], ["N", 0.5, 0.3333, 0.3605], ["N", 0.6667, 0.6667, 0.3605], ["N", 0.8333, 1.0, 0.3605], ["N", 0.6667, 0.1667, 0.3605], ["N", 0.8333, 0.5, 0.3605], ["N", 0.0, 0.8333, 0.3605], ["N", 1.0, 0.3333, 0.3605], ["H", 0.3333, 1.0, 0.3389], ["H", 0.1667, 0.1667, 0.3389], ["H", 0.3333, 0.5, 0.3389], ["H", 0.5, 0.8333, 0.3389], ["H", 0.6667, 0.6667, 0.3389], ["H", 0.6667, 0.1667, 0.3389], ["H", 0.8333, 0.5, 0.3389], ["H", 0.0, 0.8333, 0.3389], ["H", 1.0, 0.3333, 0.3389], ["Ga", 0.0022, 0.5097, 0.0017], ["Ga", 0.1774, 0.8316, 0.0], ["Ga", 0.0157, 0.0166, 0.9952], ["Ga", 0.177, 0.3476, 0.0021], ["Ga", 0.3322, 0.6553, 0.0048], ["Ga", 0.3383, 0.1694, 0.0008], ["Ga", 0.5113, 0.5076, 0.0041], ["Ga", 0.6731, 0.8398, 0.9978], ["Ga", 0.5014, 0.9981, 0.0033], ["Ga", 0.6766, 0.3223, 0.9966], ["Ga", 0.8316, 0.6685, 0.0007], ["Ga", 0.8454, 0.168, 0.0024], ["N", 0.1709, 0.6657, 0.015], ["N", 0.3344, 0.0003, 0.0145], ["N", 0.174, 0.1771, 0.0137], ["N", 0.3452, 0.5008, 0.018], ["N", 0.5007, 0.8276, 0.0135], ["N", 0.5126, 0.3347, 0.0115], ["N", 0.6741, 0.6777, 0.0151], ["N", 0.8428, 0.9979, 0.0129], ["N", 0.6725, 0.1618, 0.0144], ["N", 0.8316, 0.4964, 0.0134], ["N", 0.0092, 0.8399, 0.0094], ["N", 0.007, 0.3436, 0.0136], ["Ga", 0.1666, 0.6666, 0.0563], ["Ga", 0.3329, 0.9999, 0.0556], ["Ga", 0.1668, 0.1672, 0.0549], ["Ga", 0.3344, 0.4995, 0.0577], ["Ga", 0.5015, 0.8327, 0.0554], ["Ga", 0.5023, 0.3328, 0.0544], ["Ga", 0.6681, 0.6692, 0.0557], ["Ga", 0.8346, 0.9984, 0.0544], ["Ga", 0.6677, 0.1673, 0.0554], ["Ga", 0.832, 0.4985, 0.0549], ["Ga", 0.0013, 0.8355, 0.0536], ["Ga", 0.0009, 0.3347, 0.0555], ["N", 0.0, 0.5, 0.0685], ["N", 0.1667, 0.8333, 0.0685], ["N", 0.0, 0.0, 0.0685], ["N", 0.1667, 0.3333, 0.0685], ["N", 0.3333, 0.6667, 0.0685], ["N", 0.3333, 0.1667, 0.0685], ["N", 0.5, 0.5, 0.0685], ["N", 0.6667, 0.8333, 0.0685], ["N", 0.5, 0.0, 0.0685], ["N", 0.6667, 0.3333, 0.0685], ["N", 0.8333, 0.6667, 0.0685], ["N", 0.8333, 0.1667, 0.0685], ["Ga", 0.0, 0.5, 0.11], ["Ga", 0.1667, 0.8333, 0.11], ["Ga", 0.0, 0.0, 0.11], ["Ga", 0.1667, 0.3333, 0.11], ["Ga", 0.3333, 0.6667, 0.11], ["Ga", 0.3333, 0.1667, 0.11], ["Ga", 0.5, 0.5, 0.11], ["Ga", 0.6667, 0.8333, 0.11], ["Ga", 0.5, 0.0, 0.11], ["Ga", 0.6667, 0.3333, 0.11], ["Ga", 0.8333, 0.6667, 0.11], ["Ga", 0.8333, 0.1667, 0.11], ["N", 0.1667, 0.6667, 0.1235], ["N", 0.3333, 1.0, 0.1235], ["N", 0.1667, 0.1667, 0.1235], ["N", 0.3333, 0.5, 0.1235], ["N", 0.5, 0.8333, 0.1235], ["N", 0.5, 0.3333, 0.1235], ["N", 0.6667, 0.6667, 0.1235], ["N", 0.8333, 1.0, 0.1235], ["N", 0.6667, 0.1667, 0.1235], ["N", 0.8333, 0.5, 0.1235], ["N", 0.0, 0.8333, 0.1235], ["N", 1.0, 0.3333, 0.1235], ["Ga", 0.1667, 0.6667, 0.1649], ["Ga", 0.3333, 1.0, 0.1649], ["Ga", 0.1667, 0.1667, 0.1649], ["Ga", 0.3333, 0.5, 0.1649], ["Ga", 0.5, 0.8333, 0.1649], ["Ga", 0.5, 0.3333, 0.1649], ["Ga", 0.6667, 0.6667, 0.1649], ["Ga", 0.8333, 1.0, 0.1649], ["Ga", 0.6667, 0.1667, 0.1649], ["Ga", 0.8333, 0.5, 0.1649], ["Ga", 0.0, 0.8333, 0.1649], ["Ga", 1.0, 0.3333, 0.1649], ["N", 0.0, 0.5, 0.1785], ["N", 0.1667, 0.8333, 0.1785], ["N", 0.0, 0.0, 0.1785], ["N", 0.1667, 0.3333, 0.1785], ["N", 0.3333, 0.6667, 0.1785], ["N", 0.3333, 0.1667, 0.1785], ["N", 0.5, 0.5, 0.1785], ["N", 0.6667, 0.8333, 0.1785], ["N", 0.5, 0.0, 0.1785], ["N", 0.6667, 0.3333, 0.1785], ["N", 0.8333, 0.6667, 0.1785], ["N", 0.8333, 0.1667, 0.1785], ["Ga", 0.0, 0.5, 0.2199], ["Ga", 0.1667, 0.8333, 0.2199], ["Ga", 0.0, 0.0, 0.2199], ["Ga", 0.1667, 0.3333, 0.2199], ["Ga", 0.3333, 0.6667, 0.2199], ["Ga", 0.3333, 0.1667, 0.2199], ["Ga", 0.5, 0.5, 0.2199], ["Ga", 0.6667, 0.8333, 0.2199], ["Ga", 0.5, 0.0, 0.2199], ["Ga", 0.6667, 0.3333, 0.2199], ["Ga", 0.8333, 0.6667, 0.2199], ["Ga", 0.8333, 0.1667, 0.2199], ["N", 0.1667, 0.6667, 0.2335], ["N", 0.3333, 1.0, 0.2335], ["N", 0.1667, 0.1667, 0.2335], ["N", 0.3333, 0.5, 0.2335], ["N", 0.5, 0.8333, 0.2335], ["N", 0.5, 0.3333, 0.2335], ["N", 0.6667, 0.6667, 0.2335], ["N", 0.8333, 1.0, 0.2335], ["N", 0.6667, 0.1667, 0.2335], ["N", 0.8333, 0.5, 0.2335], ["N", 0.0, 0.8333, 0.2335], ["N", 1.0, 0.3333, 0.2335], ["H", 0.3333, 1.0, 0.2551], ["H", 0.1667, 0.1667, 0.2551], ["H", 0.3333, 0.5, 0.2551], ["H", 0.5, 0.8333, 0.2551], ["H", 0.6667, 0.6667, 0.2551], ["H", 0.6667, 0.1667, 0.2551], ["H", 0.8333, 0.5, 0.2551], ["H", 0.0, 0.8333, 0.2551], ["H", 1.0, 0.3333, 0.2551], ["B", 0.9518, 0.1298, 0.9462], ["O", 0.8571, 0.3693, 0.7331], ["O", 0.7632, 0.0796, 0.6304], ["Si", 0.209, 0.5702, 0.731], ["O", 0.3163, 0.3917, 0.6643], ["N", 0.4274, 0.6324, 0.9288], ["O", 0.9364, 0.143, 0.917], ["Si", 0.9506, 0.4264, 0.7621], ["B", 0.7504, 0.8647, 0.7346], ["Si", 0.2208, 0.1621, 0.9398], ["O", 0.0021, 0.8786, 0.8872], ["Si", 0.1489, 0.1529, 0.8304], ["O", 0.9318, 0.2895, 0.7773], ["B", 0.3814, 0.8655, 0.9505], ["N", 0.128, 0.5666, 0.7625], ["N", 0.8582, 0.1569, 0.9632], ["O", 0.0056, 0.6262, 0.9651], ["B", 0.3862, 0.7116, 0.9107], ["B", 0.0478, 0.8236, 0.8185], ["B", 0.5818, 0.4884, 0.7136], ["Si", 0.9436, 0.1867, 0.8005], ["O", 0.5854, 0.4132, 0.9353], ["O", 0.7437, 0.3163, 0.851], ["N", 0.3611, 0.6524, 0.7103], ["B", 0.2234, 0.9011, 0.7461], ["Si", 0.9424, 0.9519, 0.6851], ["N", 0.2504, 0.349, 0.838], ["O", 0.4771, 0.5909, 0.8387], ["O", 0.9138, 0.4106, 0.6311], ["O", 0.7058, 0.8576, 0.9067], ["O", 0.6229, 0.3225, 0.632], ["Si", 0.4697, 0.5264, 0.6591], ["B", 0.4894, 0.4654, 0.7647], ["B", 0.978, 0.0368, 0.7354], ["Si", 0.3168, 0.6575, 0.675], ["Si", 0.0621, 0.6757, 0.7724], ["O", 0.5286, 0.3645, 0.7685], ["O", 0.4174, 0.4907, 0.7859], ["N", 0.5601, 0.5602, 0.6899], ["Si", 0.6655, 0.9195, 0.7886], ["N", 0.3375, 0.0069, 0.7553], ["O", 0.4375, 0.2343, 0.6741], ["N", 0.051, 0.4209, 0.8753], ["B", 0.5302, 0.9985, 0.919], ["Si", 0.4721, 0.1998, 0.6423], ["N", 0.5327, 0.9362, 0.7783], ["B", 0.9504, 0.7128, 0.6707], ["Si", 0.3694, 0.0846, 0.8922], ["B", 0.887, 0.4628, 0.6547], ["O", 0.2494, 0.7796, 0.9624], ["O", 0.1039, 0.7953, 0.9273], ["O", 0.5294, 0.5142, 0.6299], ["N", 0.5052, 0.169, 0.8004], ["B", 0.0522, 0.6901, 0.7138], ["O", 0.2653, 0.9284, 0.8814], ["B", 0.7451, 0.1635, 0.9506], ["B", 0.8064, 0.7706, 0.6423], ["O", 0.1635, 0.8725, 0.6361], ["B", 0.7124, 0.8563, 0.8766], ["N", 0.967, 0.2873, 0.8313], ["N", 0.6447, 0.8218, 0.9565], ["O", 0.6865, 0.3091, 0.8975], ["N", 0.4879, 0.1851, 0.8655], ["N", 0.5287, 0.5334, 0.7382], ["N", 0.056, 0.161, 0.7438], ["Si", 0.1061, 0.8222, 0.893], ["B", 0.6795, 0.9055, 0.9308], ["Si", 0.6984, 0.3614, 0.9291], ["O", 0.787, 0.0569, 0.8043], ["N", 0.6852, 0.0504, 0.9256], ["O", 0.9915, 0.8658, 0.8365], ["O", 0.117, 0.607, 0.7088], ["N", 0.6997, 0.2631, 0.9569], ["Si", 0.1195, 0.3705, 0.8481], ["N", 0.1041, 0.7764, 0.8008], ["B", 0.7929, 0.9961, 0.6451], ["N", 0.1014, 0.7796, 0.7411], ["O", 0.3168, 0.1438, 0.963], ["O", 0.8026, 0.1608, 0.8795], ["Si", 0.4103, 0.451, 0.8197], ["O", 0.7937, 0.6708, 0.6258], ["B", 0.5183, 0.3047, 0.7937], ["O", 0.4795, 0.9736, 0.9651], ["N", 0.4932, 0.357, 0.8203], ["O", 0.6345, 0.8049, 0.7184], ["Si", 0.1585, 0.3636, 0.6609], ["Si", 0.2272, 0.8738, 0.6667], ["B", 0.973, 0.9376, 0.8626], ["O", 0.3031, 0.6496, 0.8875], ["O", 0.4678, 0.0505, 0.6357], ["O", 0.2712, 0.3273, 0.9328], ["O", 0.9318, 0.6037, 0.6552], ["O", 0.9018, 0.6111, 0.7127], ["O", 0.2654, 0.1024, 0.8314], ["O", 0.0631, 0.0883, 0.8597], ["Si", 0.4333, 0.189, 0.8315], ["Si", 0.2851, 0.1403, 0.6892], ["O", 0.1107, 0.0555, 0.6817], ["Si", 0.4641, 0.0335, 0.7771], ["O", 0.9035, 0.534, 0.7763], ["O", 0.7476, 0.8846, 0.763], ["O", 0.8521, 0.5036, 0.9274], ["O", 0.2673, 0.1249, 0.9096], ["B", 0.5405, 0.684, 0.9493], ["N", 0.0665, 0.1435, 0.8013], ["O", 0.3148, 0.7956, 0.6664], ["O", 0.07, 0.6727, 0.8787], ["O", 0.1788, 0.5213, 0.6615], ["O", 0.4852, 0.0894, 0.9148], ["O", 0.447, 0.6646, 0.6569], ["O", 0.3345, 0.1895, 0.6272], ["N", 0.8884, 0.9187, 0.7207], ["O", 0.2074, 0.4238, 0.7349], ["O", 0.5865, 0.7988, 0.8631], ["O", 0.0935, 0.2815, 0.6319], ["B", 0.6285, 0.5247, 0.953], ["O", 0.7509, 0.859, 0.633], ["O", 0.0792, 0.7798, 0.6867], ["O", 0.1307, 0.5905, 0.9266], ["O", 0.8293, 0.9022, 0.8625], ["O", 0.8592, 0.0225, 0.6703], ["O", 0.0839, 0.2838, 0.6902], ["O", 0.6493, 0.4143, 0.7145], ["O", 0.2979, 0.9983, 0.6899], ["B", 0.8762, 0.5819, 0.9509], ["Si", 0.5107, 0.6445, 0.7149], ["Si", 0.8783, 0.2995, 0.8591], ["N", 0.7702, 0.6025, 0.9633], ["N", 0.4253, 0.8501, 0.922], ["B", 0.8155, 0.1217, 0.9055], ["B", 0.6366, 0.2708, 0.8709], ["Si", 0.8066, 0.4415, 0.7094], ["Si", 0.1333, 0.5812, 0.892], ["Si", 0.3417, 0.4773, 0.9466], ["O", 0.6162, 0.7925, 0.8117], ["N", 0.8844, 0.7968, 0.6678], ["O", 0.8254, 0.3865, 0.6787], ["N", 0.0541, 0.0948, 0.9561], ["B", 0.123, 0.6954, 0.9424], ["N", 0.5127, 0.5471, 0.9634], ["B", 0.5634, 0.7323, 0.8367], ["O", 0.2871, 0.2431, 0.714], ["O", 0.2342, 0.4777, 0.9703], ["Si", 0.1586, 0.2765, 0.7199]]}, "structure_after_r2scan": {"lattice_angstrom": [[9.567, 5.524, 0.0], [-9.567, 5.524, 0.0], [0.0, 0.0, 47.239]], "sites_fractional": [["Ga", 0.9864, 0.4903, 0.5968], ["Ga", 0.1679, 0.841, 0.598], ["Ga", 0.0003, 0.0007, 0.5868], ["Ga", 0.1544, 0.3255, 0.5959], ["Ga", 0.3324, 0.6666, 0.5915], ["Ga", 0.3322, 0.1676, 0.5903], ["Ga", 0.5004, 0.4975, 0.5931], ["Ga", 0.6737, 0.8346, 0.5947], ["Ga", 0.4994, 0.0112, 0.5985], ["Ga", 0.6638, 0.3357, 0.5946], ["Ga", 0.8264, 0.6644, 0.5901], ["Ga", 0.8281, 0.1662, 0.5967], ["N", 0.1613, 0.6653, 0.5845], ["N", 0.3305, 0.9957, 0.5799], ["N", 0.164, 0.1689, 0.579], ["N", 0.3259, 0.4958, 0.5823], ["N", 0.502, 0.8379, 0.5846], ["N", 0.4995, 0.3357, 0.5779], ["N", 0.6599, 0.6689, 0.5782], ["N", 0.8337, 0.0012, 0.5794], ["N", 0.6654, 0.1675, 0.5811], ["N", 0.8303, 0.4997, 0.5796], ["N", 0.0016, 0.8334, 0.5802], ["N", 0.9933, 0.3301, 0.5807], ["Ga", 0.1639, 0.6662, 0.5404], ["Ga", 0.3334, 0.9986, 0.5395], ["Ga", 0.1678, 0.1688, 0.5379], ["Ga", 0.3322, 0.4981, 0.5396], ["Ga", 0.5016, 0.8361, 0.5402], ["Ga", 0.5014, 0.3343, 0.5382], ["Ga", 0.6652, 0.667, 0.5382], ["Ga", 0.8321, 0.001, 0.5384], ["Ga", 0.6664, 0.1669, 0.5402], ["Ga", 0.8323, 0.4982, 0.539], ["Ga", 0.0012, 0.8324, 0.5385], ["Ga", 0.9982, 0.3323, 0.5399], ["N", 0.0, 0.5, 0.5254], ["N", 0.1667, 0.8333, 0.5254], ["N", 0.0, 0.0, 0.5254], ["N", 0.1667, 0.3333, 0.5254], ["N", 0.3333, 0.6667, 0.5254], ["N", 0.3333, 0.1667, 0.5254], ["N", 0.5, 0.5, 0.5254], ["N", 0.6667, 0.8333, 0.5254], ["N", 0.5, 0.0, 0.5254], ["N", 0.6667, 0.3333, 0.5254], ["N", 0.8333, 0.6667, 0.5254], ["N", 0.8333, 0.1667, 0.5254], ["Ga", 0.0, 0.5, 0.484], ["Ga", 0.1667, 0.8333, 0.484], ["Ga", 0.0, 0.0, 0.484], ["Ga", 0.1667, 0.3333, 0.484], ["Ga", 0.3333, 0.6667, 0.484], ["Ga", 0.3333, 0.1667, 0.484], ["Ga", 0.5, 0.5, 0.484], ["Ga", 0.6667, 0.8333, 0.484], ["Ga", 0.5, 0.0, 0.484], ["Ga", 0.6667, 0.3333, 0.484], ["Ga", 0.8333, 0.6667, 0.484], ["Ga", 0.8333, 0.1667, 0.484], ["N", 0.1667, 0.6667, 0.4704], ["N", 0.3333, 1.0, 0.4704], ["N", 0.1667, 0.1667, 0.4704], ["N", 0.3333, 0.5, 0.4704], ["N", 0.5, 0.8333, 0.4704], ["N", 0.5, 0.3333, 0.4704], ["N", 0.6667, 0.6667, 0.4704], ["N", 0.8333, 1.0, 0.4704], ["N", 0.6667, 0.1667, 0.4704], ["N", 0.8333, 0.5, 0.4704], ["N", 0.0, 0.8333, 0.4704], ["N", 1.0, 0.3333, 0.4704], ["Ga", 0.1667, 0.6667, 0.429], ["Ga", 0.3333, 1.0, 0.429], ["Ga", 0.1667, 0.1667, 0.429], ["Ga", 0.3333, 0.5, 0.429], ["Ga", 0.5, 0.8333, 0.429], ["Ga", 0.5, 0.3333, 0.429], ["Ga", 0.6667, 0.6667, 0.429], ["Ga", 0.8333, 1.0, 0.429], ["Ga", 0.6667, 0.1667, 0.429], ["Ga", 0.8333, 0.5, 0.429], ["Ga", 0.0, 0.8333, 0.429], ["Ga", 1.0, 0.3333, 0.429], ["N", 0.0, 0.5, 0.4155], ["N", 0.1667, 0.8333, 0.4155], ["N", 0.0, 0.0, 0.4155], ["N", 0.1667, 0.3333, 0.4155], ["N", 0.3333, 0.6667, 0.4155], ["N", 0.3333, 0.1667, 0.4155], ["N", 0.5, 0.5, 0.4155], ["N", 0.6667, 0.8333, 0.4155], ["N", 0.5, 0.0, 0.4155], ["N", 0.6667, 0.3333, 0.4155], ["N", 0.8333, 0.6667, 0.4155], ["N", 0.8333, 0.1667, 0.4155], ["Ga", 0.0, 0.5, 0.374], ["Ga", 0.1667, 0.8333, 0.374], ["Ga", 0.0, 0.0, 0.374], ["Ga", 0.1667, 0.3333, 0.374], ["Ga", 0.3333, 0.6667, 0.374], ["Ga", 0.3333, 0.1667, 0.374], ["Ga", 0.5, 0.5, 0.374], ["Ga", 0.6667, 0.8333, 0.374], ["Ga", 0.5, 0.0, 0.374], ["Ga", 0.6667, 0.3333, 0.374], ["Ga", 0.8333, 0.6667, 0.374], ["Ga", 0.8333, 0.1667, 0.374], ["N", 0.1667, 0.6667, 0.3605], ["N", 0.3333, 1.0, 0.3605], ["N", 0.1667, 0.1667, 0.3605], ["N", 0.3333, 0.5, 0.3605], ["N", 0.5, 0.8333, 0.3605], ["N", 0.5, 0.3333, 0.3605], ["N", 0.6667, 0.6667, 0.3605], ["N", 0.8333, 1.0, 0.3605], ["N", 0.6667, 0.1667, 0.3605], ["N", 0.8333, 0.5, 0.3605], ["N", 0.0, 0.8333, 0.3605], ["N", 1.0, 0.3333, 0.3605], ["H", 0.3333, 1.0, 0.3389], ["H", 0.1667, 0.1667, 0.3389], ["H", 0.3333, 0.5, 0.3389], ["H", 0.5, 0.8333, 0.3389], ["H", 0.6667, 0.6667, 0.3389], ["H", 0.6667, 0.1667, 0.3389], ["H", 0.8333, 0.5, 0.3389], ["H", 0.0, 0.8333, 0.3389], ["H", 1.0, 0.3333, 0.3389], ["Ga", 0.9989, 0.5091, 0.0009], ["Ga", 0.1748, 0.8305, 0.9994], ["Ga", 0.0114, 0.0164, 0.9947], ["Ga", 0.1746, 0.3482, 0.0021], ["Ga", 0.3268, 0.6518, 0.0027], ["Ga", 0.3342, 0.1679, 0.0003], ["Ga", 0.5082, 0.5079, 0.0035], ["Ga", 0.6697, 0.8386, 0.9964], ["Ga", 0.4975, 0.9959, 0.0024], ["Ga", 0.6725, 0.3211, 0.9961], ["Ga", 0.8289, 0.6668, 1.0], ["Ga", 0.8403, 0.1667, 0.0017], ["N", 0.1679, 0.6648, 0.0148], ["N", 0.3316, 0.9997, 0.0142], ["N", 0.1707, 0.1766, 0.0135], ["N", 0.3428, 0.5001, 0.0179], ["N", 0.4971, 0.8252, 0.0127], ["N", 0.5089, 0.3344, 0.0112], ["N", 0.672, 0.6776, 0.0146], ["N", 0.839, 0.9971, 0.0126], ["N", 0.6683, 0.1604, 0.0142], ["N", 0.8288, 0.4955, 0.0135], ["N", 0.0065, 0.839, 0.0091], ["N", 0.0039, 0.3424, 0.0132], ["Ga", 0.1665, 0.6665, 0.0559], ["Ga", 0.3326, 0.9998, 0.0553], ["Ga", 0.1665, 0.1673, 0.0547], ["Ga", 0.3343, 0.4997, 0.0575], ["Ga", 0.5007, 0.8318, 0.0546], ["Ga", 0.502, 0.333, 0.0541], ["Ga", 0.6679, 0.6695, 0.0553], ["Ga", 0.834, 0.998, 0.0541], ["Ga", 0.667, 0.1669, 0.0551], ["Ga", 0.8317, 0.4985, 0.0547], ["Ga", 0.0011, 0.8353, 0.0532], ["Ga", 0.0004, 0.3348, 0.0552], ["N", 0.0, 0.5, 0.0685], ["N", 0.1667, 0.8333, 0.0685], ["N", 0.0, 0.0, 0.0685], ["N", 0.1667, 0.3333, 0.0685], ["N", 0.3333, 0.6667, 0.0685], ["N", 0.3333, 0.1667, 0.0685], ["N", 0.5, 0.5, 0.0685], ["N", 0.6667, 0.8333, 0.0685], ["N", 0.5, 0.0, 0.0685], ["N", 0.6667, 0.3333, 0.0685], ["N", 0.8333, 0.6667, 0.0685], ["N", 0.8333, 0.1667, 0.0685], ["Ga", 0.0, 0.5, 0.11], ["Ga", 0.1667, 0.8333, 0.11], ["Ga", 0.0, 0.0, 0.11], ["Ga", 0.1667, 0.3333, 0.11], ["Ga", 0.3333, 0.6667, 0.11], ["Ga", 0.3333, 0.1667, 0.11], ["Ga", 0.5, 0.5, 0.11], ["Ga", 0.6667, 0.8333, 0.11], ["Ga", 0.5, 0.0, 0.11], ["Ga", 0.6667, 0.3333, 0.11], ["Ga", 0.8333, 0.6667, 0.11], ["Ga", 0.8333, 0.1667, 0.11], ["N", 0.1667, 0.6667, 0.1235], ["N", 0.3333, 1.0, 0.1235], ["N", 0.1667, 0.1667, 0.1235], ["N", 0.3333, 0.5, 0.1235], ["N", 0.5, 0.8333, 0.1235], ["N", 0.5, 0.3333, 0.1235], ["N", 0.6667, 0.6667, 0.1235], ["N", 0.8333, 1.0, 0.1235], ["N", 0.6667, 0.1667, 0.1235], ["N", 0.8333, 0.5, 0.1235], ["N", 0.0, 0.8333, 0.1235], ["N", 1.0, 0.3333, 0.1235], ["Ga", 0.1667, 0.6667, 0.1649], ["Ga", 0.3333, 1.0, 0.1649], ["Ga", 0.1667, 0.1667, 0.1649], ["Ga", 0.3333, 0.5, 0.1649], ["Ga", 0.5, 0.8333, 0.1649], ["Ga", 0.5, 0.3333, 0.1649], ["Ga", 0.6667, 0.6667, 0.1649], ["Ga", 0.8333, 1.0, 0.1649], ["Ga", 0.6667, 0.1667, 0.1649], ["Ga", 0.8333, 0.5, 0.1649], ["Ga", 0.0, 0.8333, 0.1649], ["Ga", 1.0, 0.3333, 0.1649], ["N", 0.0, 0.5, 0.1785], ["N", 0.1667, 0.8333, 0.1785], ["N", 0.0, 0.0, 0.1785], ["N", 0.1667, 0.3333, 0.1785], ["N", 0.3333, 0.6667, 0.1785], ["N", 0.3333, 0.1667, 0.1785], ["N", 0.5, 0.5, 0.1785], ["N", 0.6667, 0.8333, 0.1785], ["N", 0.5, 0.0, 0.1785], ["N", 0.6667, 0.3333, 0.1785], ["N", 0.8333, 0.6667, 0.1785], ["N", 0.8333, 0.1667, 0.1785], ["Ga", 0.0, 0.5, 0.2199], ["Ga", 0.1667, 0.8333, 0.2199], ["Ga", 0.0, 0.0, 0.2199], ["Ga", 0.1667, 0.3333, 0.2199], ["Ga", 0.3333, 0.6667, 0.2199], ["Ga", 0.3333, 0.1667, 0.2199], ["Ga", 0.5, 0.5, 0.2199], ["Ga", 0.6667, 0.8333, 0.2199], ["Ga", 0.5, 0.0, 0.2199], ["Ga", 0.6667, 0.3333, 0.2199], ["Ga", 0.8333, 0.6667, 0.2199], ["Ga", 0.8333, 0.1667, 0.2199], ["N", 0.1667, 0.6667, 0.2335], ["N", 0.3333, 1.0, 0.2335], ["N", 0.1667, 0.1667, 0.2335], ["N", 0.3333, 0.5, 0.2335], ["N", 0.5, 0.8333, 0.2335], ["N", 0.5, 0.3333, 0.2335], ["N", 0.6667, 0.6667, 0.2335], ["N", 0.8333, 1.0, 0.2335], ["N", 0.6667, 0.1667, 0.2335], ["N", 0.8333, 0.5, 0.2335], ["N", 0.0, 0.8333, 0.2335], ["N", 1.0, 0.3333, 0.2335], ["H", 0.3333, 1.0, 0.2551], ["H", 0.1667, 0.1667, 0.2551], ["H", 0.3333, 0.5, 0.2551], ["H", 0.5, 0.8333, 0.2551], ["H", 0.6667, 0.6667, 0.2551], ["H", 0.6667, 0.1667, 0.2551], ["H", 0.8333, 0.5, 0.2551], ["H", 0.0, 0.8333, 0.2551], ["H", 1.0, 0.3333, 0.2551], ["B", 0.939, 0.1263, 0.9457], ["O", 0.8574, 0.3789, 0.7323], ["O", 0.7582, 0.0674, 0.6299], ["Si", 0.2036, 0.5622, 0.7311], ["O", 0.3128, 0.3819, 0.6626], ["N", 0.4227, 0.6317, 0.927], ["O", 0.9258, 0.1412, 0.9165], ["Si", 0.9448, 0.4197, 0.7622], ["B", 0.7414, 0.873, 0.7343], ["Si", 0.2098, 0.1622, 0.9397], ["O", 0.9833, 0.8723, 0.8889], ["Si", 0.1248, 0.1418, 0.8293], ["O", 0.9188, 0.2747, 0.7747], ["B", 0.3736, 0.8626, 0.9497], ["N", 0.1226, 0.5574, 0.7628], ["N", 0.8445, 0.1523, 0.9626], ["O", 0.9966, 0.6163, 0.9648], ["B", 0.3773, 0.7106, 0.9094], ["B", 0.0476, 0.8112, 0.8203], ["B", 0.5763, 0.489, 0.7138], ["Si", 0.9147, 0.1727, 0.8004], ["O", 0.5772, 0.4141, 0.9343], ["O", 0.7258, 0.3117, 0.8505], ["N", 0.3539, 0.6476, 0.7099], ["B", 0.2018, 0.8968, 0.7479], ["Si", 0.9407, 0.9451, 0.6865], ["N", 0.2291, 0.3409, 0.8353], ["O", 0.4562, 0.5886, 0.8378], ["O", 0.9089, 0.4077, 0.6306], ["O", 0.6953, 0.8618, 0.9044], ["O", 0.6214, 0.3194, 0.6315], ["Si", 0.4644, 0.521, 0.6589], ["B", 0.4863, 0.4678, 0.7649], ["B", 0.9799, 0.0338, 0.7373], ["Si", 0.3056, 0.646, 0.6747], ["Si", 0.0585, 0.6661, 0.774], ["O", 0.5286, 0.37, 0.7691], ["O", 0.4068, 0.4883, 0.7851], ["N", 0.5527, 0.5579, 0.6898], ["Si", 0.6383, 0.92, 0.7871], ["N", 0.3112, 0.0137, 0.7552], ["O", 0.4402, 0.2292, 0.6741], ["N", 0.038, 0.4223, 0.8732], ["B", 0.5186, 0.9977, 0.918], ["Si", 0.4732, 0.1943, 0.6425], ["N", 0.5048, 0.9317, 0.7749], ["B", 0.9372, 0.6919, 0.677], ["Si", 0.354, 0.0825, 0.8919], ["B", 0.886, 0.462, 0.6547], ["O", 0.2416, 0.775, 0.9618], ["O", 0.0898, 0.7886, 0.9279], ["O", 0.5315, 0.5147, 0.63], ["N", 0.4888, 0.1661, 0.8001], ["B", 0.0552, 0.691, 0.7144], ["O", 0.247, 0.926, 0.8817], ["B", 0.7322, 0.1598, 0.9498], ["B", 0.8093, 0.7623, 0.6441], ["O", 0.1609, 0.8747, 0.6358], ["B", 0.6988, 0.8511, 0.8742], ["N", 0.9482, 0.2859, 0.8296], ["N", 0.6407, 0.8226, 0.9547], ["O", 0.6711, 0.3015, 0.897], ["N", 0.4702, 0.1801, 0.8649], ["N", 0.5264, 0.5366, 0.7384], ["N", 0.0775, 0.1514, 0.7458], ["Si", 0.0895, 0.8178, 0.8936], ["B", 0.6713, 0.9072, 0.9289], ["Si", 0.6861, 0.357, 0.9282], ["O", 0.7515, 0.0573, 0.8045], ["N", 0.6743, 0.0513, 0.9245], ["O", 0.9898, 0.85, 0.8386], ["O", 0.1104, 0.6019, 0.7097], ["N", 0.6871, 0.2594, 0.9563], ["Si", 0.1029, 0.3689, 0.8457], ["N", 0.1077, 0.7683, 0.8023], ["B", 0.7942, 0.9888, 0.6452], ["N", 0.0874, 0.7683, 0.7427], ["O", 0.3055, 0.1418, 0.9627], ["O", 0.7951, 0.1596, 0.8784], ["Si", 0.3938, 0.4475, 0.8189], ["O", 0.7998, 0.6658, 0.6268], ["B", 0.5086, 0.3054, 0.7941], ["O", 0.4706, 0.9716, 0.9645], ["N", 0.4788, 0.3556, 0.8206], ["O", 0.6284, 0.8069, 0.7172], ["Si", 0.1531, 0.3494, 0.6617], ["Si", 0.2197, 0.8657, 0.6664], ["B", 0.9587, 0.9257, 0.8626], ["O", 0.292, 0.6496, 0.8866], ["O", 0.4713, 0.047, 0.6351], ["O", 0.2587, 0.3282, 0.9342], ["O", 0.9405, 0.603, 0.6564], ["O", 0.8966, 0.6137, 0.7072], ["O", 0.2478, 0.0995, 0.8295], ["O", 0.0466, 0.0757, 0.8595], ["Si", 0.4152, 0.1864, 0.8308], ["Si", 0.2878, 0.1324, 0.6896], ["O", 0.1114, 0.0438, 0.6831], ["Si", 0.4386, 0.0311, 0.7762], ["O", 0.9, 0.5249, 0.7782], ["O", 0.7321, 0.8975, 0.7622], ["O", 0.842, 0.4972, 0.9268], ["O", 0.2557, 0.128, 0.9093], ["B", 0.5359, 0.6853, 0.9477], ["N", 0.025, 0.1143, 0.8021], ["O", 0.2979, 0.7781, 0.6636], ["O", 0.0557, 0.6701, 0.879], ["O", 0.1672, 0.5043, 0.6629], ["O", 0.4685, 0.0844, 0.9144], ["O", 0.4331, 0.6531, 0.6554], ["O", 0.335, 0.1833, 0.6275], ["N", 0.8813, 0.924, 0.7218], ["O", 0.2008, 0.4156, 0.7338], ["O", 0.5729, 0.8014, 0.861], ["O", 0.0876, 0.2718, 0.6319], ["B", 0.6221, 0.5235, 0.9524], ["O", 0.7555, 0.8528, 0.6333], ["O", 0.0821, 0.7809, 0.6884], ["O", 0.1222, 0.5865, 0.9259], ["O", 0.813, 0.8821, 0.86], ["O", 0.8664, 0.0204, 0.6695], ["O", 0.0824, 0.266, 0.6907], ["O", 0.644, 0.4142, 0.7144], ["O", 0.3051, 0.993, 0.6884], ["B", 0.868, 0.5749, 0.9503], ["Si", 0.5067, 0.6454, 0.7149], ["Si", 0.8634, 0.2986, 0.8579], ["N", 0.7638, 0.5985, 0.9628], ["N", 0.4167, 0.8485, 0.9214], ["B", 0.8058, 0.1211, 0.9045], ["B", 0.619, 0.2647, 0.8703], ["Si", 0.7978, 0.438, 0.7081], ["Si", 0.1221, 0.5791, 0.891], ["Si", 0.3374, 0.4818, 0.9461], ["O", 0.5863, 0.7886, 0.8094], ["N", 0.8776, 0.7853, 0.6706], ["O", 0.8146, 0.3798, 0.6778], ["N", 0.043, 0.0939, 0.9559], ["B", 0.114, 0.6897, 0.942], ["N", 0.5081, 0.549, 0.9627], ["B", 0.5417, 0.7303, 0.8349], ["O", 0.2954, 0.2435, 0.7129], ["O", 0.2369, 0.4913, 0.9708], ["Si", 0.1622, 0.2668, 0.7206]]}, "definitions": "The barrier for holes is the channel's valence edge less the insulator's, and that for electrons is the insulator's conduction edge less the channel's. By our own rule, the glass's valence edge passes over one filled level for every 20 anions, which in oxides usually puts it 0.2 to 0.7 eV under the highest, and with nitrogen can put it further. Its conduction edge passes over up to as many empty levels that are spread over fewer than ten atoms.", "notes_on_the_results": {"why_null": "Most of this design's stacks have no gap, so charge can cross their interfaces and pin the line-up. The mean barriers are left null, as are those of each stack with no gap."}, "run_times": ["r²SCAN and HSE06 on the channel's crystal (4 atoms): 11 s on 16 vCPUs (Intel Xeon).", "melt, quench and vibrations of the glass with PET-MAD, 6 runs (126 atoms): 2,983 to 3,091 s each on 4 vCPUs (AMD EPYC).", "r²SCAN relaxation of the glass in the DFT code, 6 runs (126 atoms): 103 to 476 s each on 16 vCPUs (AMD EPYC).", "levels of the glass in the DFT code, once with HSE06 and twice with dielectric-dependent PBE0, 6 runs (126 atoms): 282 to 423 s each on 16 vCPUs (AMD EPYC, Intel Xeon).", "melt and quench of the insulator on the channel with PET-MAD, 10 runs (312 atoms): 1,019 to 1,693 s each on 16 vCPUs (AMD EPYC, Intel Xeon).", "r²SCAN relaxation of the stack in the DFT code, 10 runs (402 atoms): 353 to 1,371 s each on 16 vCPUs (AMD EPYC, Intel Xeon)."]}